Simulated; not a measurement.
{"formula": "AgGaSe2", "space_group": "I-42d", "property": "lattice thermal conductivity", "of": {"temperature_K": 300}, "method": {"name": "the phonons' Boltzmann equation with three-phonon, four-phonon and isotope scattering, and wave-like tunnelling between branches, on forces from r²SCAN", "program": "The DFT code, phono3py 4.13 and FourPhonon 1.3, with our own scripts for the force constants", "known_error": "In our test of r²SCAN near 300 K on 7 crystals with such strongly damped phonons, it was typically a factor of 1.4 from the measured value, and mostly too low."}, "notes": ["The conductivity is a mean over directions, for the perfect lattice as it is at 0 K, whether or not that survives to this temperature.", "The force constants were fitted to the forces in 140 randomly displaced supercells, with Born charges found by perturbation theory with r²SCAN.", "The strongest bonds set the cubic forces' share, which says little of a loosely held atom.", "The carriers' medians are weighted by the heat that each mode carries, and that of the free path needn't be the product of the other two. These medians follow whichever modes still carry the heat, so more scattering can raise them.", "Branches are counted from the lowest at each wavevector.", "The phonons' mesh has 1,210 wavevectors, and a listed mode's share of the heat is that of all its equivalent wavevectors together. The modes nearest Γ also stand for the longer waves that the mesh misses, so their shares, and those of the lowest frequencies, depend on the mesh. The four-phonon rates are sampled at random, so the lifetime and share of a mode that is scattered mostly that way can be far off.", "Tunnelling between branches is in the conductivity, and is left out of the shares of the heat and of the medians. Tunnelling isn't calculated again for any figure in grains, with one isotope or without four-phonon scattering.", "The grains' walls are taken to scatter every phonon.", "Wavevectors q are in the reciprocal axes of the conventional cell.", "The remaining notes are on the crystal's structure and ground state.", "r²SCAN puts Cu's and Ag's filled d levels too high, so such a compound's gap is typically 0.6 to 1.1 eV too narrow, and can close."], "caution": "Some of these results are doubtful; see the notes after them.", "values": {"conductivity_W_per_m_K": 0.83, "conductivity_by_axis_W_per_m_K": {"a": 0.86, "b": 0.86, "c": 0.76}, "isotopically_pure_conductivity_W_per_m_K": 0.83, "conductivity_in_100_nm_grains_W_per_m_K": 0.66, "lattice_thermal_diffusivity_mm2_per_s": 0.52, "isochoric_heat_capacity_MJ_per_m3_K": 1.59, "heat_carriers": {"median_free_path_nm": 8.7, "median_speed_km_per_s": 1.4, "median_lifetime_ps": 5.4, "percent_of_heat_capacity_that_carries_half_the_heat": 0.95}, "frequency_below_which_heat_is_carried_cm-1": {"50%": 32, "90%": 98}, "percent_of_heat_by_frequency_cm-1": {"0 to 20": 33, "20 to 40": 29, "40 to 60": 15, "60 to 80": 6, "80 to 100": 8, "100 to 120": 2, "120 to 140": 2, "140 to 160": 1, "over 160": 4}, "percent_of_heat_by_branch": {"1": 19, "2": 23, "3": 13, "4": 6, "5": 13, "6": 3, "7 to 24": 23}, "modes_that_carry_the_most_heat": [{"branch": 2, "at": "q = (1/11, 0, 0)", "equivalent_wavevectors": 4, "frequency_cm-1": 10, "speed_km_per_s": 1.9, "lifetime_ps": 160, "percent_of_heat": 9.8}, {"branch": 1, "at": "q = (1/11, 0, 1/5)", "equivalent_wavevectors": 8, "frequency_cm-1": 11, "speed_km_per_s": 1.4, "lifetime_ps": 75, "percent_of_heat": 4.5}, {"branch": 3, "at": "q = (1/11, 0, 0)", "equivalent_wavevectors": 4, "frequency_cm-1": 19, "speed_km_per_s": 3.6, "lifetime_ps": 19, "percent_of_heat": 4.1}, {"branch": 3, "at": "q = (0, 0, 1/5)", "equivalent_wavevectors": 2, "frequency_cm-1": 21, "speed_km_per_s": 3.3, "lifetime_ps": 31, "percent_of_heat": 3.5}, {"branch": 1, "at": "q = (1/11, 1/11, 1/5)", "equivalent_wavevectors": 8, "frequency_cm-1": 14, "speed_km_per_s": 1.4, "lifetime_ps": 51, "percent_of_heat": 2.7}, {"branch": 5, "at": "q = (2/11, 1/11, 0)", "equivalent_wavevectors": 8, "frequency_cm-1": 42, "speed_km_per_s": 3.3, "lifetime_ps": 8.7, "percent_of_heat": 2.3}, {"branch": 1, "at": "q = (1/11, 1/11, 0)", "equivalent_wavevectors": 4, "frequency_cm-1": 10, "speed_km_per_s": 1.4, "lifetime_ps": 64, "percent_of_heat": 1.9}, {"branch": 5, "at": "q = (1/11, 1/11, 1/5)", "equivalent_wavevectors": 8, "frequency_cm-1": 38, "speed_km_per_s": 3.0, "lifetime_ps": 6.4, "percent_of_heat": 1.6}], "heat_capacity_weighted_anharmonic_linewidth_percent_of_frequency": 5.1, "cubic_forces_at_classical_thermal_displacements_percent_of_harmonic": 23, "four_phonon_percent_of_heat_carrying_phonons_scattering": 35, "tunnelling_percent_of_conductivity": 15}, "measured": ["Measured: thermal conductivity 1 W/(m K) (295 K).", "Measured: thermal conductivity 1.1 W/(m K) (single crystal, in the basal plane).", "Measured: thermal conductivity 1 W/(m K) (single crystal, along c).", "Measured: thermal conductivity 1.1 W/(m K) (295 K, earlier value)."], "structure": {"cell": {"a": 6.016, "c": 10.995}, "sites": [["Ag", "4a", 0, 0, 0], ["Ga", "4b", 0, 0, 0.5], ["Se", "8d", 0.2823, 0.25, 0.125]], "relaxed_in": "r²SCAN", "starting_structure": "a measured one from the Crystallography Open Database"}, "ground_state": {"method": "r²SCAN", "program": "dft", "energy_above_hull_meV_per_atom": 0, "magnetic_order": "none"}, "notes_on_the_results": {"notes": ["The conductivity would be 60% higher without four-phonon scattering, and 1% lower in the relaxation-time approximation.", "Our own correction for the longest sound waves, which phono3py's mesh samples poorly, gives 11% of the conductivity.", "At 300 K its phonons are strongly damped. Heat then also shifts their frequencies, which is left out, and can change the value by a third or more.", "A separate calculation of its harmonic spectrum, by frozen waves, found no imaginary mode at its own wavevectors."]}, "run_times": {"this_property": ["Drawing of randomly displaced supercells: 1 s on 4 vCPUs (Intel Xeon).", "r²SCAN single point, 70 runs: from 12 s (32 atoms, 12 k-points) to 37 s (40 atoms, 9 k-points) on 16 vCPUs, summing to 25 min.", "r²SCAN single point, 74 runs: from 15 s (24 atoms, 9 k-points) to 1.9 min (40 atoms, 6 k-points) on 4 vCPUs, summing to 51 min.", "r²SCAN DFPT permittivity and Born charges with their ground state (8 atoms, 5×5×5 k-mesh, 10×10×10 k-mesh for the field's response in a reduced basis): 9.0 min on 16 vCPUs (Intel Xeon).", "phono3py and FourPhonon, phonon Boltzmann transport with three-phonon scattering and randomly sampled four-phonon processes, after a fit of force constants to given forces (8 atoms, 1,210 three-phonon q-points): 2.8 min on 16 vCPUs (Intel Xeon).", "Together these used 13 vCPU-hours."]}}